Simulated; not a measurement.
{"step": "the O vacancy + H₂ → 2 H on its cations", "site": "a vacancy of O", "place": "2.4 Å into the bixbyite In₂O₃ from interface 1, bixbyite In₂O₃(001) under amorphous Al₂O₃", "stack": "amorphous Al₂O₃ on bixbyite In₂O₃(001)", "series": ["the reactions of one O vacancy (at O100, a vacancy of O) in a stack of amorphous Al₂O₃ on bixbyite In₂O₃(001), by the reagent", "the step the O vacancy + H₂ → 2 H on its cations, at the O vacancy of bixbyite In₂O₃ in a stack of amorphous Al₂O₃ on bixbyite In₂O₃(001), by its depth at interface 1, bixbyite In₂O₃(001) under amorphous Al₂O₃"], "model": "The clean cell has 230 atoms and is 10.2 × 10.2 Å in the plane. It repeats 15 Å of bixbyite In₂O₃ and 12 Å of amorphous Al₂O₃, with no vacuum. The periodic stack has 15 Å of bixbyite In₂O₃(001), at its own lattice, and 12 Å of amorphous Al₂O₃, with two abrupt interfaces and no hydrogen. The glass was melted and quenched between the crystal's faces, with springs to keep the crystal whole, on the learned potential NEP89, and then annealed on the learned potential PET-MAD, while a restraint kept the layers from polarising along the normal. This one was chosen from 8 that r²SCAN relaxed, by their energies, gaps, built-in fields and odd coordinations. r²SCAN aged it by keeping whichever of 140 local disturbances lowered it, and relaxed its atoms and its period. It is one model of many possible local structures. The disorder of so small a cell leaves a built-in field of about 0.5 V/nm in the film, in HSE06, which shifts its levels with depth.", "method": "Plane-wave PAW DFT in our DFT code, with waves that fade out about a cutoff of 510 eV and end at 561, the one k-point (¼, ¼, ¼) and 0.01 eV of Gaussian smearing. A model of springs sketched routes for this step, with its possible partners and the sides from which they meet. A learned potential followed those, and proposed 2 routes. The meta-GGA r²SCAN took a single point at each one's top, and relaxed the ends of each, with all atoms free in a fixed lattice. It ran a climbing-image nudged elastic band of five inner images on 2 of them, and the one with about the lowest top is given, with a preference for the named bonds and for low ends. The screened hybrid HSE06 then relaxed that route's ends and band again. The values in the double range-separated hybrid HISS are single points on HSE06's structures. The values in r²SCAN+rVV10 and the GGA RPBE are single points on r²SCAN's structures. The periodic images of each stage's fitted dipole are removed by this study's own model of layered dielectrics. Every functional's start, top and end were solved with a search for lower electronic states. This is one step at one site of one model, and another mechanism can be lower. The energies have no vibrations, tunnelling or temperature.", "known_errors": "Against 10 measured activation energies of H₂'s reaction with dangling bonds and of the H's loss, with zero-point terms, HSE06 was 0.35 eV off on average (16% of their size). That missed our marks, but beat predicting no change between like cases. The others' mean misses were: HISS 0.36 eV (17%), r²SCAN 0.39 eV (18%). At the Si and Ge of a channel, its barriers counted from H₂ in the gas were on average 0.33 eV too low (21%), and its energies to free an H atom 0.48 eV too high (18%). Some of the measured barriers count from H₂ dissolved in the oxide, which could move that first error by 0.1 eV (6%) either way. Those are all in Si, SiGe, SiC or SiO₂, and no other material's, passivant's or step's energy was checked. In 162 cases drawn at random, a wider search from another seed found a top over 0.1 eV lower in r²SCAN for 11, by up to 1.05 eV (65% of its barrier). In 124 cases, VASP's r²SCAN barrier on the same structures differed by 0.01 eV on average (0.9%). A site alone was relaxed once from the clean stack's structure, with no search for lower forms. ", "notes": ["In r²SCAN another route's end, with the products placed otherwise, lies 0.05 eV under this one's, so the barrier from there is that much higher."], "conventions": "The reaction energy is the end's less the start's. Each is this route's own local minimum, with the reactants or the products side by side, and their lowest form can lie well under it. Atoms keep their numbers in the clean stack, but for added ones and the site's own H, which follow those, and z runs across the layers. Each near atom is given in one periodic image, so a bond may cross the cell's edge. An IAO charge is an atom's charge in our DFT code's intrinsic atomic orbitals.", "bonds_in_HSE06": {"broken": ["H231–H232"], "formed": ["In39–H232", "In40–H231", "In48–H231"]}, "barrier_eV": {"HSE06": 0.43, "HISS": 0.4, "r²SCAN": 0.4, "r²SCAN+rVV10": 0.4, "RPBE": 0.49}, "reverse_barrier_eV": {"HSE06": 1.35, "HISS": 1.55, "r²SCAN": 1.31, "r²SCAN+rVV10": 1.3, "RPBE": 1.19}, "reaction_energy_eV": {"HSE06": -0.92, "HISS": -1.15, "r²SCAN": -0.91, "r²SCAN+rVV10": -0.89, "RPBE": -0.71}, "eV over the neutral site alone and H₂ in the gas": {"start": {"HSE06": 1.48, "HISS": 1.38, "r²SCAN": 1.45, "r²SCAN+rVV10": 1.35, "RPBE": 2.15}, "top": {"HSE06": 1.91, "HISS": 1.78, "r²SCAN": 1.85, "r²SCAN+rVV10": 1.75, "RPBE": 2.63}, "end": {"HSE06": 0.56, "HISS": 0.23, "r²SCAN": 0.54, "r²SCAN+rVV10": 0.45, "RPBE": 1.44}}, "agreement_of_the_functionals": {"spread_of_the_barrier": "0.09 eV, or 21% of HSE06's barrier", "all_give_the_reaction_energy_one_sign": true}, "paths": {"HSE06": {"distance_along_it_angstrom": [0.0, 0.97, 1.41, 2.02, 2.62, 3.94, 5.24], "uncorrected_energy_eV": [0.0, 0.05, 0.0, 0.07, 0.04, 0.43, -0.93], "lengths_angstrom": {"In39–H232": [3.41, 3.41, 3.73, 3.25, 3.01, 2.13, 1.83], "In40–H231": [2.3, 2.4, 2.36, 2.4, 2.3, 2.07, 1.88], "In46–H231": [3.3, 3.74, 3.67, 3.75, 3.42, 3.06, 3.28], "In48–H231": [2.35, 2.4, 2.27, 2.44, 2.41, 2.15, 1.97], "H231–H232": [0.75, 0.75, 0.75, 0.75, 0.76, 0.98, 2.22]}}, "r²SCAN": {"distance_along_it_angstrom": [0.0, 0.95, 1.86, 2.81, 3.73, 4.69, 5.23], "uncorrected_energy_eV": [0.0, 0.06, 0.01, 0.03, 0.4, -0.85, -0.93], "lengths_angstrom": {"In39–H232": [3.46, 3.39, 3.69, 2.86, 2.14, 1.8, 1.85], "In40–H231": [2.3, 2.37, 2.33, 2.35, 2.11, 1.92, 1.89], "In46–H231": [3.31, 3.69, 3.48, 3.47, 3.05, 3.3, 3.29], "In48–H231": [2.35, 2.39, 2.25, 2.28, 2.1, 1.98, 1.95], "H231–H232": [0.75, 0.74, 0.75, 0.76, 0.98, 2.08, 2.22]}}}, "hydrogen's_vibrations_in_r²SCAN": {"moving_atoms_with_all_others_held": ["H231", "H232"], "harmonic_modes_per_cm": {"start": [385, 429, 636, 785, 852, 4260], "top": ["815i", 584, 903, 945, 1015, 1159], "end": [611, 655, 743, 900, 1449, 1626], "H₂ in the gas": [4437]}, "zero_point_energy_to_add_eV": {"barrier": {"H": -0.17, "D": -0.12}, "top_over_H₂_in_the_gas": {"H": 0.01, "D": 0.01}, "reverse_barrier": {"H": -0.085, "D": -0.06}, "reaction_energy": {"H": -0.084, "D": -0.06}}}, "rates": {"about": "Estimates as (kT/h) exp(−barrier/kT), with any zero-point term above, and with no entropy or tunnelling. They are for atoms that already lie as at that end, so the supply of a reactant isn't in them. A barrier under 0.15 eV has none, nor has a path with no top between its ends, or an end that is held or that lies over a dip. The isotope ratio is from the harmonic partition functions of the modes above. An error of 0.1 eV is a factor of 18 at 125 °C, and of 6 at 400 °C.", "forward at 125 °C": {"log10_per_second": {"HSE06": 9.6, "HISS": 10.0, "r²SCAN": 10.0, "r²SCAN+rVV10": 10.0, "RPBE": 8.9}, "spread_in_decades": 1.1, "rate_over_that_with_D_for_every_moving_H": 5.6}, "forward at 400 °C": {"log10_per_second": {"HSE06": 11.2, "HISS": 11.4, "r²SCAN": 11.4, "r²SCAN+rVV10": 11.4, "RPBE": 10.8}, "spread_in_decades": 0.6, "rate_over_that_with_D_for_every_moving_H": 3.1}, "reverse at 125 °C": {"log10_per_second": {"HSE06": -3.1, "HISS": -5.6, "r²SCAN": -2.6, "r²SCAN+rVV10": -2.5, "RPBE": -1.1}, "spread_in_decades": 4.5, "rate_over_that_with_D_for_every_moving_H": 2.2}, "reverse at 400 °C": {"log10_per_second": {"HSE06": 3.7, "HISS": 2.2, "r²SCAN": 4.0, "r²SCAN+rVV10": 4.1, "RPBE": 4.9}, "spread_in_decades": 2.7, "rate_over_that_with_D_for_every_moving_H": 1.7}}, "electrons_in_HSE06": {"gap of bixbyite In₂O₃, eV": 2.6, "start": {"iao_charges": {"H231": 0.04, "H232": 0.05, "In48": 1.14, "In39": 0.79, "In40": 1.18, "In46": 1.16}, "localised orbitals over the valence edge of bixbyite In₂O₃": [{"eV": 2.47, "spin": "both", "filling": 1.0, "largest_shares": {"In39": 0.27, "O87": 0.07, "O66": 0.06, "O102": 0.06}}, {"eV": 5.58, "spin": "both", "filling": 0.0, "largest_shares": {"In48": 0.1, "In39": 0.06, "O206": 0.04, "In46": 0.04}}]}, "top": {"iao_charges": {"H231": -0.14, "H232": 0.01, "In48": 1.22, "In39": 0.8, "In40": 1.17, "In46": 1.18}, "localised orbitals over the valence edge of bixbyite In₂O₃": [{"eV": 2.72, "spin": "both", "filling": 1.0, "largest_shares": {"In39": 0.18, "H232": 0.18, "H231": 0.17, "O87": 0.07}}, {"eV": 5.47, "spin": "both", "filling": 0.0, "largest_shares": {"In48": 0.06, "In46": 0.05, "H232": 0.04, "O97": 0.03}}]}, "end": {"iao_charges": {"H231": -0.24, "H232": -0.23, "In48": 1.16, "In39": 1.11, "In40": 1.12, "In46": 1.24}, "localised orbitals over the valence edge of bixbyite In₂O₃": [{"eV": 0.95, "spin": "both", "filling": 1.0, "largest_shares": {"H231": 0.31, "H232": 0.15, "O85": 0.06}}, {"eV": 5.66, "spin": "both", "filling": 0.0, "largest_shares": {"In48": 0.05, "In39": 0.05, "H232": 0.04, "O66": 0.04}}]}}, "ends_in_HSE06": {"start": [{"atom": "H231", "bonds_angstrom": {"H232": 0.748}}, {"atom": "H232", "bonds_angstrom": {"H231": 0.748}}, {"atom": "In48", "bonds_angstrom": {"O206": 2.099, "O172": 2.107, "O97": 2.147, "O193": 2.298, "O114": 2.316}}, {"atom": "In39", "bonds_angstrom": {"O102": 2.215, "O83": 2.223, "O70": 2.326, "O66": 2.353, "O87": 2.434}}, {"atom": "In40", "bonds_angstrom": {"O81": 2.108, "O72": 2.11, "O101": 2.136, "O66": 2.164, "O85": 2.175}}, {"atom": "In46", "bonds_angstrom": {"O206": 2.059, "O205": 2.071, "O87": 2.073, "O101": 2.109}, "bond_angles_degrees": [91.2, 97.8, 101.3, 103.8, 113.4, 139.0]}], "end": [{"atom": "H231", "bonds_angstrom": {"In40": 1.881, "In48": 1.97}, "bond_angles_degrees": [154.2]}, {"atom": "H232", "bonds_angstrom": {"In39": 1.83, "In48": 2.135}, "bond_angles_degrees": [149.4]}, {"atom": "In48", "bonds_angstrom": {"H231": 1.97, "H232": 2.135, "O206": 2.153, "O97": 2.16, "O172": 2.163, "O114": 2.238, "O193": 2.425}}, {"atom": "In39", "bonds_angstrom": {"H232": 1.83, "O70": 2.145, "O102": 2.169, "O66": 2.171, "O83": 2.176, "O87": 2.341}}, {"atom": "In40", "bonds_angstrom": {"H231": 1.881, "O81": 2.132, "O85": 2.159, "O101": 2.163, "O72": 2.214, "O66": 2.235}}, {"atom": "In46", "bonds_angstrom": {"O206": 2.054, "O205": 2.067, "O87": 2.1, "O101": 2.115}, "bond_angles_degrees": [89.2, 98.5, 99.8, 100.9, 117.2, 138.6]}]}, "near_atoms_in_HSE06_angstrom": {"start": {"H232": [-0.29, 1.5, 0.11], "H231": [-0.91, 1.39, 0.53], "In39": [0.93, -1.51, -0.95], "In48": [0.89, 0.69, 1.88], "In40": [-1.83, 0.56, -1.41], "In46": [-1.4, -1.78, 1.29], "O97": [1.84, 1.9, 0.38], "O66": [-0.51, -0.66, -2.6], "O206": [-0.79, -0.33, 2.62], "O101": [-2.74, -0.69, 0.07], "O81": [-0.54, 2.06, -2.15], "O83": [2.34, -0.32, -2.2], "O87": [-0.57, -3.17, -0.01], "O85": [-2.84, 2.04, -0.16], "O172": [2.46, -0.51, 2.59], "O114": [-0.68, 2.21, 2.66], "O102": [2.32, -2.72, 0.29], "In37": [0.92, 3.37, -1.16], "Al143": [-1.78, 0.91, 3.56], "In43": [-1.93, 3.41, 1.43], "O72": [-3.32, -0.32, -2.61], "O103": [-0.4, 4.27, 0.26], "O70": [1.83, -3.05, -2.45], "O117": [0.54, -3.25, 2.92], "In42": [0.98, -4.27, 0.96], "O193": [1.59, 1.74, 3.8], "O113": [-3.23, 1.79, 2.7], "O205": [-2.98, -2.54, 2.4], "Al151": [3.06, 0.75, 3.66], "Al147": [0.18, 2.72, 4.26]}, "top, those over 0.1 Å from the start": {"H232": [0.0, 0.0, 0.0], "H231": [-0.43, 0.87, 0.18], "In39": [0.97, -1.61, -1.02], "In48": [0.85, 0.84, 1.91]}, "end, those over 0.1 Å from the start": {"H232": [0.5, -0.85, 0.38], "H231": [-0.52, 1.11, 0.27], "In39": [1.01, -1.73, -1.14], "In48": [0.75, 0.78, 1.74], "In40": [-1.64, 0.6, -1.15], "In46": [-1.37, -1.85, 1.39], "O66": [-0.39, -0.72, -2.45], "O206": [-0.77, -0.41, 2.71], "O101": [-2.7, -0.75, 0.16], "O172": [2.39, -0.43, 2.46], "O72": [-3.15, -0.26, -2.52], "O70": [1.92, -3.12, -2.5]}}, "other_routes_in_r²SCAN": ["Its top lies 0.12 eV over the given one's."], "run_times": ["r²SCAN relaxation in our DFT code (230 atoms): 73 s on 16 vCPUs (AMD EPYC).", "r²SCAN single point with a search for lower states in our DFT code, 5 runs (229 to 231 atoms): 100 to 305 s each on 16 vCPUs (AMD EPYC, Intel Xeon).", "sketches of the reaction's routes from a model of springs: 4 s on 2 vCPUs (AMD EPYC).", "searches for saddles and their ends with a learned potential, and not DFT (231 atoms): 68 s on one shared H100.", "r²SCAN single point in our DFT code, 2 runs (231 atoms): 35 to 43 s each on 16 vCPUs (AMD EPYC).", "r²SCAN relaxation of a reaction's end in our DFT code, 5 runs (229 to 231 atoms): 84 to 185 s each on 16 vCPUs (AMD EPYC, Intel Xeon).", "r²SCAN elastic band in our DFT code, 2 runs (231 atoms): 710 to 763 s each on 16 vCPUs (AMD EPYC).", "HSE06 relaxation in our DFT code (230 atoms): 186 s on 16 vCPUs (AMD EPYC).", "HSE06 single point with a search for lower states in our DFT code (230 atoms): 371 s on 32 vCPUs (AMD EPYC).", "HSE06 relaxation of a reaction's end in our DFT code, 3 runs (229 to 231 atoms): 14 to 24 s each on one H200.", "HSE06 elastic band in our DFT code (231 atoms): 127 s on one H200.", "HSE06 single point with a search for lower states in our DFT code, 4 runs (229 to 231 atoms): 26 to 29 s each on one H200.", "HISS single point with a search for lower states in our DFT code, 4 runs (229 to 231 atoms): 46 to 62 s each on one H200.", "HISS single point with a search for lower states in our DFT code (230 atoms): 462 s on 32 vCPUs (AMD EPYC).", "RPBE single point with a search for lower states in our DFT code, 5 runs (229 to 231 atoms): 67 to 271 s each on 16 vCPUs (AMD EPYC, Intel Xeon).", "r²SCAN+rVV10 single point with a search for lower states in our DFT code, 5 runs (229 to 231 atoms): 132 to 270 s each on 16 vCPUs (AMD EPYC, Intel Xeon).", "r²SCAN displacements of hydrogen in our DFT code, 3 runs (231 atoms): 215 to 307 s each on 16 vCPUs (AMD EPYC, Intel Xeon)."]}